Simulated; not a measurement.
{"material": "amorphous Si₅₆H₂₆C₁₃N₅ at 1.908 g/cm³", "family": "covalent amorphous films", "design": {"base": "Si", "second": "N", "second_percent": 5, "third": "C", "third_percent": 13, "fourth": "H", "fourth_percent": 26, "packing": 83}, "nominal_atomic_percent": {"C": 13.0, "H": 26.0, "N": 5.0, "Si": 56.0}, "method": "One cell of this glass, which learned potentials quenched from the melt and DFT then relaxed. One cell's values scatter about the glass's. Springs hindered gas molecules from forming while it was hot, and where there is Si they also hinder any O from bonding to C or H. The density is an input. So fast a quench leaves far more dangling bonds than a real film has, and the composition may really crystallise or unmix. VASP then calculated the cells in r²SCAN+rVV10 at one k-point, without spin. A cell counts as relaxed if no force is over 0.15 eV/Å. A learned potential proposes how the ions follow a strain or a field, and directions in which it slides are pinned. That can leave one cell's modulus a fifth too high. The moduli are Voigt's averages, an upper bound. Neighbours are counted within 0.4 Å of the sum of their covalent radii but not across four-membered rings, and their means are over the atoms other than hydrogen. The mean bond length averages each kind of bond's median, and leaves out bonds to hydrogen. The formation energy is from the elements' crystals and molecules, whose runs had their own cutoff and k-meshes, with no correction. The electrons' responses are plain r²SCAN's. The spectrum is of independent electrons on a finer mesh, with the empty bands raised by HSE06's shift. The index is at 633 nm, from ε∞ in a finite field, with that spectrum's dispersion. A defect's absorption can pull a cell's index below √ε∞.", "check_against_measurements": {"summary": "Against measurements on deposited films, at their measured densities, this method's mean error, and its root-mean-square error in a change, were: Young's modulus 15% high and 31% (9 cases, and 4 with no value); index 31% high and 76% (10 cases, and 7 with no value); dielectric constant κ 4% low and 23% (13 cases, and 1 with no value). Over amorphous materials of all sorts, they were 1% high and 2% for 50 bond lengths, and 1% high and 13% for 53 coordination numbers. The index did no better than predicting no change. No formation energy or thermal conductivity was compared.", "properties": {"Young's modulus": {"bar": "missed, with an error in a change of 31%, against a bar of 22% and 143% for predicting no change", "least_change_taken_as_resolved": "37%"}, "dielectric constant κ": {"bar": "missed, with an error in a change of 23%, against a bar of 15% and 40% for predicting no change", "least_change_taken_as_resolved": "27%"}, "mean bond length": {"bar": "missed, with an error in a change of 2.7% among films, against a bar of 2% and 22% for predicting no change", "least_change_taken_as_resolved": "4%"}, "mean coordination number": {"bar": "missed, with an error in a change of 13% (15% among films), against a bar of 10% and 69% for predicting no change", "least_change_taken_as_resolved": "17%"}}, "failed": {"refractive index": "an error in a change of 76%, against a bar of 3.5% and 18% for predicting no change"}}, "caution": "Some of these results are doubtful; see the notes after them.", "atoms_in_the_cell": {"C": 16, "H": 32, "N": 6, "Si": 69}, "density_g_per_cm3": 1.908, "youngs_modulus_gpa": 82.259, "mean_coordination": 3.846, "mean_bond_length_angstrom": 2.191, "formation_energy_ev_per_atom": 0.118, "pressure_gpa": -2.496, "bulk_modulus_gpa": 48.3, "shear_modulus_gpa": 33.819, "electronic_dielectric_constant": 9.406, "hse06_gap_between_levels_at_gamma_ev": 0.86, "failures": [], "structure_from_the_learned_potential": {"cubic_cell_side_angstrom": 12.504, "positions_angstrom": {"C": [[8.651, 0.324, 9.882], [0.478, 12.35, 9.043], [10.286, 2.616, 11.093], [6.487, 5.714, 8.473], [8.883, 11.953, 2.712], [7.806, 1.177, 8.924], [2.929, 0.933, 1.763], [7.782, 5.841, 7.555], [6.689, 6.085, 11.088], [3.384, 2.137, 0.891], [6.29, 2.504, 2.237], [6.467, 5.069, 9.945], [11.619, 0.575, 8.773], [2.455, 12.19, 0.923], [9.469, 2.308, 1.72], [5.391, 12.1, 12.385]], "H": [[5.177, 12.403, 11.356], [8.938, 2.493, 5.743], [8.026, 11.977, 10.197], [3.862, 1.73, 12.494], [5.25, 12.017, 8.086], [5.597, 0.482, 0.475], [8.291, 4.813, 5.011], [10.404, 10.987, 10.468], [7.708, 6.485, 11.018], [8.863, 12.282, 3.752], [6.308, 11.505, 12.371], [6.529, 2.95, 3.211], [3.977, 3.819, 2.9], [9.102, 3.978, 9.124], [6.801, 1.721, 11.679], [6.221, 6.76, 8.679], [0.483, 12.03, 10.094], [8.358, 2.049, 8.574], [7.493, 0.61, 8.045], [3.786, 0.606, 2.369], [6.046, 6.953, 10.899], [4.369, 10.725, 1.996], [6.896, 1.549, 9.404], [3.212, 0.321, 9.051], [7.866, 11.992, 2.314], [4.845, 2.797, 10.304], [1.989, 0.041, 12.5], [9.208, 10.91, 2.698], [6.146, 1.439, 2.447], [7.195, 4.255, 10.011], [7.938, 7.95, 9.347], [7.98, 9.118, 10.9]], "N": [[6.187, 6.92, 1.393], [7.81, 4.476, 0.741], [10.303, 3.926, 11.513], [4.978, 4.581, 0.562], [7.662, 1.804, 12.201], [9.892, 12.476, 0.014]], "Si": [[0.205, 7.524, 7.753], [5.301, 5.854, 4.882], [1.097, 11.147, 1.798], [9.362, 4.782, 7.907], [9.474, 4.861, 0.454], [7.546, 5.96, 5.611], [11.618, 2.18, 9.868], [1.943, 1.083, 8.916], [3.846, 7.3, 8.151], [11.669, 1.352, 6.941], [12.297, 9.802, 0.353], [10.602, 8.173, 3.782], [9.834, 7.187, 0.088], [10.172, 3.137, 6.285], [9.836, 10.771, 7.071], [4.403, 9.065, 11.932], [2.679, 7.439, 2.206], [3.607, 5.037, 12.005], [4.695, 10.717, 7.604], [2.625, 10.831, 6.5], [4.694, 4.273, 10.037], [10.718, 6.662, 8.608], [0.872, 8.285, 11.316], [4.45, 3.887, 5.863], [9.111, 1.2, 11.505], [2.15, 4.251, 5.779], [1.446, 2.089, 6.816], [5.997, 9.696, 5.882], [1.689, 9.375, 3.3], [11.296, 4.065, 4.389], [10.091, 11.983, 9.011], [5.117, 7.063, 2.841], [6.443, 5.496, 0.374], [10.239, 10.828, 12.092], [1.644, 1.286, 3.192], [1.857, 0.238, 5.313], [11.809, 9.56, 6.921], [12.112, 0.232, 2.741], [8.476, 9.101, 12.307], [1.044, 3.445, 3.848], [1.334, 2.618, 10.53], [8.187, 9.238, 6.518], [4.193, 9.176, 9.468], [11.34, 7.146, 10.865], [12.029, 12.189, 5.04], [4.666, 3.284, 1.694], [8.57, 7.523, 8.074], [4.725, 5.049, 7.862], [0.916, 10.761, 8.07], [0.581, 6.332, 2.262], [9.985, 0.574, 1.694], [10.586, 3.665, 2.13], [1.727, 8.831, 9.19], [11.447, 7.95, 1.586], [2.085, 3.32, 0.124], [2.83, 7.347, 12.365], [12.104, 9.793, 4.613], [11.587, 4.904, 10.788], [2.557, 8.696, 5.375], [6.4, 8.643, 0.979], [8.345, 7.995, 4.525], [4.622, 7.822, 5.99], [1.244, 6.608, 5.914], [0.287, 4.092, 9.057], [0.429, 4.078, 1.632], [6.377, 9.007, 3.456], [7.791, 2.749, 1.141], [11.999, 6.327, 4.369], [3.979, 11.098, 0.601]]}}, "structure_relaxed_by_dft": {"cubic_cell_side_angstrom": 12.504, "positions_angstrom": {"C": [[8.67, 0.325, 9.878], [0.497, 12.391, 9.072], [10.269, 2.65, 11.07], [6.444, 5.688, 8.431], [8.906, 11.914, 2.687], [7.807, 1.192, 8.931], [2.926, 0.946, 1.76], [7.765, 5.86, 7.537], [6.663, 6.122, 11.069], [3.365, 2.134, 0.855], [6.26, 2.533, 2.223], [6.44, 5.108, 9.929], [11.617, 0.593, 8.753], [2.425, 12.185, 0.946], [9.472, 2.309, 1.695], [5.361, 12.144, 12.35]], "H": [[5.118, 12.5, 11.341], [8.922, 2.527, 5.836], [8.047, 11.979, 10.217], [3.846, 1.73, 12.454], [5.256, 11.915, 8.162], [5.591, 0.5, 0.476], [8.365, 4.796, 5.002], [10.402, 10.891, 10.503], [7.674, 6.555, 11.015], [8.847, 12.22, 3.738], [6.28, 11.549, 12.277], [6.5, 3.024, 3.181], [3.925, 3.845, 2.854], [9.031, 3.986, 9.143], [6.806, 1.717, 11.661], [6.189, 6.783, 8.629], [0.482, 12.088, 10.135], [8.372, 2.044, 8.545], [7.455, 0.617, 8.069], [3.805, 0.622, 2.344], [5.986, 6.977, 10.909], [4.366, 10.707, 1.946], [6.92, 1.594, 9.437], [3.242, 0.431, 9.145], [7.893, 11.93, 2.263], [4.886, 2.794, 10.457], [1.913, 0.032, 0.035], [9.262, 10.875, 2.664], [6.114, 1.475, 2.478], [7.19, 4.306, 9.975], [7.81, 7.955, 9.328], [8.044, 9.105, 10.842]], "N": [[6.174, 6.93, 1.374], [7.794, 4.476, 0.708], [10.252, 3.971, 11.465], [4.96, 4.598, 0.526], [7.659, 1.78, 12.205], [9.94, 12.492, 0.014]], "Si": [[0.253, 7.495, 7.854], [5.354, 5.776, 4.838], [1.103, 11.132, 1.881], [9.349, 4.792, 7.934], [9.466, 4.862, 0.437], [7.583, 5.934, 5.578], [11.59, 2.194, 9.824], [1.951, 1.147, 8.926], [4.293, 7.093, 8.119], [11.698, 1.36, 6.905], [12.276, 9.802, 0.444], [10.604, 8.156, 3.823], [9.839, 7.191, 0.121], [10.193, 3.158, 6.322], [9.87, 10.812, 6.993], [4.377, 9.072, 11.907], [2.674, 7.43, 2.24], [3.581, 5.057, 11.983], [4.679, 10.658, 7.599], [2.615, 10.853, 6.534], [4.706, 4.232, 10.055], [10.674, 6.737, 8.662], [0.865, 8.343, 11.392], [4.508, 3.775, 5.748], [9.123, 1.197, 11.518], [2.215, 4.237, 5.753], [1.479, 2.094, 6.793], [6.032, 9.669, 5.891], [1.693, 9.343, 3.371], [11.277, 4.062, 4.392], [10.087, 11.982, 8.957], [5.102, 7.019, 2.839], [6.435, 5.507, 0.349], [10.238, 10.83, 12.101], [1.655, 1.315, 3.196], [1.876, 0.236, 5.3], [11.847, 9.536, 6.987], [12.123, 0.251, 2.787], [8.484, 9.094, 12.273], [1.027, 3.448, 3.868], [1.271, 2.708, 10.52], [8.24, 9.238, 6.496], [4.121, 9.063, 9.411], [11.37, 7.165, 10.919], [12.034, 12.172, 5.082], [4.639, 3.299, 1.659], [8.518, 7.565, 8.08], [4.739, 4.806, 7.824], [0.924, 10.8, 8.123], [0.583, 6.312, 2.299], [10.013, 0.576, 1.701], [10.601, 3.67, 2.107], [1.681, 8.903, 9.272], [11.448, 7.933, 1.639], [2.059, 3.34, 0.115], [2.825, 7.355, 12.395], [12.085, 9.764, 4.69], [11.501, 4.933, 10.623], [2.576, 8.676, 5.458], [6.408, 8.651, 0.95], [8.356, 7.972, 4.529], [4.693, 7.766, 5.921], [1.258, 6.583, 5.969], [0.245, 4.089, 8.929], [0.433, 4.072, 1.644], [6.362, 8.955, 3.466], [7.774, 2.748, 1.135], [12.008, 6.311, 4.422], [3.962, 11.121, 0.565]]}}, "notes_on_the_results": {"known_limit": "A later test found that the cells of amorphous Si₅₆H₂₆C₁₃N₅ at 1.908 g/cm³ (a packing of 83) have partly unmixed. On average, Si is 79% of the atoms in a cell's richer half and 40% in the other, where a random mix would give about 63% and 49%. The means over the cells may therefore depend on their size, and needn't be a uniform film's. "}, "run_times": ["melt and quenches on learned NEPs in LAMMPS, and an anneal on PET-MAD-S 1.6, 6 runs (122 to 123 atoms): 4,452 to 5,235 s each on 4 vCPUs (AMD EPYC, Intel Xeon).", "r²SCAN+rVV10 relaxation in VASP, 6 runs (122 to 123 atoms): 611 to 1,535 s each on 16 vCPUs (AMD EPYC, Intel Xeon).", "r²SCAN response to a field in VASP, 3 runs (122 to 123 atoms): 2,064 to 2,372 s each on 16 vCPUs (AMD EPYC).", "r²SCAN+rVV10 force constants in VASP, 3 runs (122 to 123 atoms): 955 to 1,319 s each on 16 vCPUs (AMD EPYC).", "r²SCAN+rVV10 elastic constants in VASP, 6 runs (122 to 123 atoms): 1,195 to 1,577 s each on 16 vCPUs (AMD EPYC, Intel Xeon).", "HSE06 levels in VASP, 4 runs (122 to 123 atoms): 136 to 214 s each on 16 vCPUs (AMD EPYC, Intel Xeon).", "r²SCAN optical spectrum in VASP, 4 runs (122 to 123 atoms): 748 to 1,061 s each on 16 vCPUs (AMD EPYC, Intel Xeon).", "r²SCAN response to a field in VASP, with no result: 123 s on 16 vCPUs (AMD EPYC)."]}